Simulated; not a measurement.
{"formula": "Ca3LaP3", "space_group": "P2_13", "property": "elastic stiffness", "method": {"name": "r²SCAN, from the stresses under strains of about 1% with the atoms relaxed, at 0 K", "program": "dft", "known_error": "In our tests of r²SCAN on semiconductors and insulators without moments, the bulk modulus was typically 6% from the measured one (167 crystals), and the shear modulus 4%, mostly too high (57)."}, "notes": ["The constants are the independent ones, in Voigt's notation.", "The first three moduli are a polycrystal's, as Hill's means of Reuss's and Voigt's bounds, and they give the sound speeds and the Debye temperature. The hydrostatic bulk modulus is a single crystal's, in the limit of zero pressure. The minimum conductivity is Cahill's estimate of what vibrations alone would carry in the same solid fully disordered, at high temperature, and isn't the crystal's.", "An elastically stable crystal can still have unstable vibrations.", "The remaining notes are on the crystal's structure and ground state.", "The gap in r²SCAN is typically 20 to 30% too narrow, by our tests."], "structure": {"cell": {"a": 8.844}, "sites": [["Ca", "4a", 0.0648, 0.0648, 0.0648], ["Ca", "4a", 0.5688, 0.5688, 0.5688], ["Ca", "4a", 0.8123, 0.8123, 0.8123], ["La", "4a", 0.3151, 0.3151, 0.3151], ["P", "12b", 0.0002, 0.2501, 0.3761]], "relaxed_in": "r²SCAN", "starting_structure": "a calculated one from the Alexandria database"}, "values": {"bulk_modulus_GPa": 54.4, "shear_modulus_GPa": 32.9, "young_modulus_GPa": 82.1, "poisson_ratio": 0.25, "elastically_stable": true, "elastic_constants_GPa": {"C11": 114, "C12": 24.8, "C44": 26.8}, "density_g_per_cm3": 3.38, "hydrostatic_bulk_modulus_GPa": 54.4, "bulk_modulus_bounds_GPa": [54.4, 54.4], "shear_modulus_bounds_GPa": [31.9, 33.9], "universal_anisotropy_index": 0.31, "bulk_over_shear_modulus": 1.66, "young_moduli_along_x_y_z_GPa": [105, 105, 105], "linear_compressibilities_along_x_y_z_per_TPa": [6.12, 6.12, 6.12], "longitudinal_sound_speed_km_per_s": 5.39, "transverse_sound_speed_km_per_s": 3.12, "mean_sound_speed_km_per_s": 3.46, "debye_temperature_K": 354, "minimum_lattice_thermal_conductivity_W_per_m_K": 0.76}, "ground_state": {"method": "r²SCAN", "program": "dft", "energy_above_hull_meV_per_atom": 0, "magnetic_order": "none"}, "run_times": {"this_property": ["r²SCAN relaxation in a fixed cell for the elastic constants, 3 runs (28 atoms, 32 k-points): from 13 s (2 steps) to 56 s (4 steps) on 16 vCPUs (AMD EPYC), summing to 2.0 min."]}}